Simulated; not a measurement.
{"formula": "Cs2AlBS4", "space_group": "Fddd", "property": "refractive index and optical absorption", "method": {"name": "r²SCAN+rVV10 by independent particles, moved to HSE06's gap, without excitons, local fields, phonons or spin–orbit coupling", "program": "dft", "known_error": "In our tests on 54 crystals with direct gaps over 1.2 eV, it missed the refractive index measured below the gap by 3% on average, while Abbe numbers were about a quarter too high, and absorption near the edge was often only half the measured."}, "notes": ["Local fields, which are strong in a molecule or a molecular ion, would lower the index most along its bonds, and can halve the birefringence.", "The remaining notes are on the crystal's structure and ground state.", "The gap in r²SCAN+rVV10 is typically 20 to 30% too narrow, by our tests."], "structure": {"origin_choice": 2, "cell": {"a": 5.498, "b": 13.357, "c": 24.319}, "sites": [["Cs", "16g", 0.125, 0.125, 0.3007], ["Al", "8a", 0.125, 0.125, 0.125], ["B", "8b", 0.125, 0.125, 0.625], ["S", "32h", 0.0896, 0.2924, 0.8286]], "relaxed_in": "r²SCAN+rVV10", "starting_structure": "a calculated one from the Alexandria database"}, "values": {"refractive_index_at_long_wavelengths": 1.93, "electronic_permittivity": 3.74, "refractive_index_at_589_nm": 1.98, "refractive_index_at_589_nm_by_polarisation": {"along a": 2.05, "along b": 1.95, "along c": 1.94}, "birefringence_at_long_wavelengths": 0.101, "birefringence_at_589_nm": 0.112, "abbe_number": 29, "onset_of_direct_absorption_at_1_per_μm_eV": 4.89, "onset_above_band_gap_eV": 0.66, "onset_of_direct_absorption_at_10_per_μm_eV": 5.67, "direct_absorption_at_589_nm_per_μm": 0, "efficiency_of_an_ideal_solar_cell_0.5_μm_thick_by_direct_absorption_percent": 0.0}, "ground_state": {"method": "r²SCAN+rVV10", "program": "dft", "energy_above_hull_meV_per_atom": 48, "magnetic_order": "none"}, "notes_on_the_results": {"notes": ["Every transition is moved up by 0.76 eV, which makes the least direct gap 4.39 eV, as in HSE06. The band gap in HSE06 is 4.23 eV, and without phonons nothing is absorbed between the two.", "The transition across r²SCAN+rVV10's least direct gap, at Γ, is forbidden or nearly so: its Kane energy 2|p|²/m is under 0.01 eV. The first transition at that point whose mean Kane energy is 1 eV or more lies 0.98 eV higher.", "Direct absorption that is under 1 per μm, but can still matter in a thick piece, begins at the least direct gap of 4.39 eV.", "Some polarisation reaches 1 per μm at 4.87 eV, and at 5.00 eV all of them do, a spread of 0.13 eV. By axis, it is first reached at 4.87 eV along a, 5.00 eV along b and 4.87 eV along c.", "Up to 11 eV, the mean ε₂, smoothed by 0.1 eV, has peaks of 6.0 at 7.4 eV and 7.2 at 8.6 eV.", "The onsets share the error of HSE06's gap. In our tests on crystals other than halides to which it gave 4 to 6 eV, HSE06 missed 14 measured band gaps by 0.4 eV on average, nearly always too narrow, and 28 edges of absorption by as much, either way."]}, "run_times": {"this_property": ["HSE06 single point with band energies (16 atoms, 15 k-points, bands at 7 k-points): 28 s on 16 vCPUs (Intel Xeon).", "r²SCAN+rVV10 single point with independent-particle optics (16 atoms, 48 k-points, 24-point k-mesh for the optics, 128 bands, k·p interpolation between the k-points): 98 s on 4 vCPUs (Intel Xeon).", "r²SCAN+rVV10 single point with independent-particle optics (16 atoms, 48 k-points, 1 k-point for the optics, 39 empty bands): 55 s on 4 vCPUs (Intel Xeon).", "Together these used 18 vCPU-minutes."]}}